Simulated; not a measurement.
{"formula": "Na3TaS4", "space_group": "Fdd2", "property": "relaxed structure and formation energy", "method": {"name": "r²SCAN", "program": "dft", "known_error": "On compounds other than oxides and halides in our tests, it missed measured formation enthalpies by 0.06 eV per atom and volumes by 1.6% on average. Its competing phases and elements may have used any of our builds. Put on one zero, their energies agreed within 0.13 meV per atom in nine of ten, but about one magnetic run in fifty ended in another state."}, "notes": ["The values with spin–orbit coupling rest on a further run, with no atom moved. All the others leave it out.", "The hull is built from a list of measured and predicted phases of these elements, in the same method. Most of those were relaxed by a learned potential and then loosely by DFT, which in a few left the potential's cell as it was.", "In our tests the cohesive energies of 22 transition metals missed by 0.4 eV per atom on average, and a compound carries its elements' errors in proportion.", "A label such as Na1 counts that element's sites, in the structure's order.", "The formation energy is relative to bcc Na, bcc Ta and orthorhombic S₈.", "Our list of phases has no other structure of this formula, so none was compared.", "The gap in r²SCAN is typically 20 to 30% too narrow, by our tests."], "values": {"formation_energy_eV_per_atom": -1.355, "energy_above_hull_meV_per_atom": 0, "cohesive_energy_eV_per_atom": 4.23, "band_gap_eV": 3.0, "gap_is_direct": true, "least_direct_gap_eV": 3.0, "density_g_per_cm3": 3.29, "volume_Å3_per_atom": 23.89, "magnetic_order": "none", "formation_energy_with_spin_orbit_eV_per_atom": -1.354, "band_gap_with_spin_orbit_eV": 2.98, "least_direct_gap_with_spin_orbit_eV": 2.98, "dimensions_of_bonding": 3, "is_polar": true, "nearest_neighbours_Å": {"Ta–S": 2.26, "Na–S": 2.81}, "neighbours": {"Na1 and Na2": "6 S (4 at 2.85 to 2.92 and 2 at 3.27 to 3.28 Å) [NaS₆ octahedron, uneven bonds, angles 74 to 108°]", "Na3": "6 S at 2.81 to 3.13 Å [NaS₆ octahedron, uneven bonds, angles 75 to 112°]", "Na4 and Na7": "6 S at 2.82 to 2.99 Å [NaS₆ octahedron, angles 75 to 106°]", "Na5": "6 S at 2.92 to 3.21 Å", "Na6": "6 S at 2.93 to 3.41 Å [2 more S at 3.70 to 3.78 Å]", "Ta1 and Ta2": "4 S at 2.26 to 2.29 Å [TaS₄ tetrahedron]", "S1, S3, S4 and S6": "1 Ta at 2.26 to 2.28 Å and 4 Na at 2.81 to 3.12 Å", "S2, S5, S7 and S8": "1 Ta at 2.27 to 2.29 Å and 5 Na at 2.82 to 3.41 Å"}, "shortest_distances_of_other_pairs_Å": {"Na–Na": 3.48, "Na–Ta": 3.52}, "lowest_mixture_of_other_formulas": [{"formula": "NaTaS3", "space_group": "R-3", "share_of_atoms": 0.625, "formation_energy_eV_per_atom": -1.23, "structure_is_from": "our own calculations"}, {"formula": "Na2S", "space_group": "Fm-3m", "share_of_atoms": 0.375, "formation_energy_eV_per_atom": -1.274, "structure_is_from": "the Materials Project"}], "energy_above_that_mixture_meV_per_atom": -109}, "structure": {"cell": {"a": 27.12, "b": 28.482, "c": 7.916}, "sites": [["Na", "8a", 0, 0, 0], ["Na", "8a", 0, 0, 0.4833], ["Na", "16b", 0.0028, 0.2469, 0.0132], ["Na", "16b", 0.026, 0.377, 0.7275], ["Na", "16b", 0.0937, 0.144, 0.3671], ["Na", "16b", 0.1105, 0.3434, 0.157], ["Na", "16b", 0.1208, 0.4725, 0.2209], ["Ta", "16b", 0.0104, 0.1147, 0.7969], ["Ta", "16b", 0.1232, 0.0069, 0.2922], ["S", "16b", -0.0002, 0.3447, 0.0534], ["S", "16b", 0.0501, 0.1586, 0.9943], ["S", "16b", 0.0545, 0.0488, 0.7444], ["S", "16b", 0.0566, 0.0535, 0.2485], ["S", "16b", 0.0645, 0.4062, 0.4063], ["S", "16b", 0.0754, 0.2868, 0.7427], ["S", "16b", 0.0836, 0.2494, 0.2959], ["S", "16b", 0.0961, 0.436, 0.8879]], "relaxed_in": "r²SCAN", "before_relaxation": {"source": "a calculated one from the Materials Project", "space_group": "Fdd2", "cell": {"a": 27.485, "b": 28.726, "c": 8.029}, "sites": [["Na", "8a", 0, 0, 0], ["Na", "8a", 0, 0, 0.4846], ["Na", "16b", 0.0018, 0.2465, 0.016], ["Na", "16b", 0.0248, 0.3769, 0.7309], ["Na", "16b", 0.0953, 0.1396, 0.388], ["Na", "16b", 0.1118, 0.3431, 0.1679], ["Na", "16b", 0.1204, 0.4723, 0.225], ["Ta", "16b", 0.0101, 0.1151, 0.7998], ["Ta", "16b", 0.1228, 0.0064, 0.295], ["S", "16b", 0.0004, 0.3443, 0.0585], ["S", "16b", 0.0499, 0.1588, 0.9948], ["S", "16b", 0.0543, 0.0498, 0.7451], ["S", "16b", 0.0568, 0.053, 0.2484], ["S", "16b", 0.0638, 0.406, 0.41], ["S", "16b", 0.077, 0.2876, 0.743], ["S", "16b", 0.0842, 0.2482, 0.3019], ["S", "16b", 0.0954, 0.4361, 0.8927]]}}, "notes_on_the_results": {"notes": ["DFT reaches this structure both by itself and after a learned potential has taken the relaxation's first steps. No distortion of lower symmetry was looked for, except any that an order of spins or orbitals brings, so the crystal may be unstable against one.", "Through its 6 S, each Na shares faces with 0 to 3 Na, edges with 3 to 7 Na and 1 to 2 Ta, and corners with 4 to 11 Na (Na–S–Na 94 to 164°) and 2 to 4 Ta. Through its 4 S, each Ta shares edges with 4 Na, and corners with 10 Na.", "The relaxed crystal is itself among the listed phases, one from the Materials Project, and the Materials Project or the COD lists a sample in its space group.", "No moments survive from a start with parallel spins.", "The band gap is direct, at Γ."]}, "run_times": {"relaxation_and_ground_state": ["The learned potential PET-MAD, first guess at the structure, which DFT may not use (64 atoms): 16 s on 4 vCPUs (AMD EPYC).", "r²SCAN single point, 4 runs (64 atoms): from 33 s (5 k-points) to 2.7 min (12 k-points, spin-polarised) on 4 vCPUs, summing to 5.9 min.", "r²SCAN relaxation, 2 runs (64 atoms): 46 s (5 k-points, 5 steps) and 4.8 min (12 k-points, 6 steps) on 4 vCPUs (Intel Xeon).", "r²SCAN single point with band energies (64 atoms, 12 k-points, bands at 23 k-points): 5 s on one H100 GPU.", "r²SCAN single point with band energies (64 atoms, 12 k-points, bands at 4 k-points): 17 s on 16 vCPUs (AMD EPYC 9R45).", "r²SCAN+SOC single point with band energies (64 atoms, 5 k-points, bands at 7 k-points): 2.2 min on 16 vCPUs (Intel Xeon).", "Together these used 87 vCPU-minutes and 5 s of an H100."]}}